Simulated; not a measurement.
{"formula": "InRuSbO6", "space_group": "P4_2nm", "property": "altermagnetism and spin splitting", "method": {"name": "r²SCAN", "program": "dft", "known_error": "Its classing of a given order agreed with a second analysis for all 137 antiferromagnets in our tests, so it is as sure as the calculated order and structure."}, "notes": ["These values belong to the calculated collinear order, which may well not be the real one, and another order would have others.", "The values leave out spin–orbit coupling.", "The remaining notes are on the crystal's structure and ground state.", "The magnetic orders were compared without spin–orbit coupling, which is strong on Ru, and can change which is lowest.", "r²SCAN can choose the wrong magnetic order, or give one to a crystal that really has none."], "caution": "The crystal's structure or ground state is in some doubt; see the notes after the results.", "values": {"is_altermagnet": false, "largest_spin_moment_within_a_sphere_μB": 1.15, "best_other_order_less_best_altermagnet_meV_per_magnetic_atom": -5.9}, "structure": {"cell": {"a": 4.69, "c": 9.576}, "sites": [["In", "2a", 0, 0, 0], ["Ru", "2a", 0, 0, 0.3346], ["Sb", "2a", 0, 0, 0.6672], ["O", "4c", 0.1827, 0.1827, 0.499], ["O", "4c", 0.1999, 0.1999, 0.1738], ["O", "4c", 0.2029, 0.2029, 0.8236]], "relaxed_in": "r²SCAN", "starting_structure": "a calculated one from the Alexandria database"}, "ground_state": {"method": "r²SCAN", "program": "dft", "energy_above_hull_meV_per_atom": 45, "magnetic_order": "antiferromagnetic"}, "notes_on_the_results": {"notes": ["In the calculated order, spins are opposed in all of the Ru–Ru pairs at 4.69 Å and in half at 5.82 Å. The real crystal's pattern can be another.", "It isn't an altermagnet, since a translation takes one spin's atoms to the other's, which makes the two spins' bands the same at every k-point. Of the orders that were searched, the best altermagnet lies 5.9 meV per Ru higher. That compares the best order of each sort on the structure and k-points of the search's rougher runs, and so leaves out what each gains by relaxing.", "The remaining notes are on the crystal's structure and ground state.", "Without a U, the gap in r²SCAN of a compound with moments on an open d shell can be several times too narrow."]}}